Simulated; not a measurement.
{"formula": "Li5RuO5", "space_group": "C2/m", "property": "magnetic ground state among collinear orders", "method": {"name": "r²SCAN", "program": "dft", "known_error": "On insulators without a U in our tests, it told rightly whether a magnet has a net moment or is an antiferromagnet in 124 of 135, missed measured ordered moments by 0.4 μB on average, and gave an order to 9 of 22 that really have none. Its competing phases and elements may have used any of our builds. Put on one zero, their energies agreed within 0.13 meV per atom in nine of ten, but about one magnetic run in fifty ended in another state."}, "notes": ["The moments are spins alone, and a site's is that within a sphere whose radius is about 0.4 of its atom's shortest bond. That holds only a third to three quarters of a 4d or 5d ion's spin.", "A label such as O2 counts that element's sites, in the structure's order."], "caution": "Some of these results are doubtful; see the notes after them.", "values": {"magnetic_order": "antiferromagnetic", "kind_of_order_is_decided_in_this_method": true, "net_moment_μB_per_formula_unit": 0.0, "site_moments_μB": {"Ru": [1.52, -1.52], "O2": [0.11, -0.11], "O3": [0.13, -0.13]}, "list_of_orders": [{"order": "the ground state's order (spins opposed in all of the Ru–Ru pairs at 3.94 Å, half at 5.15 Å and all at 5.74 Å)", "energy_meV_per_magnetic_atom": -99}, {"order": "spins opposed in all of the Ru–Ru pairs at 3.94 Å, half at 5.15 Å and none at 5.74 Å", "energy_meV_per_magnetic_atom": -94}, {"order": "spins opposed in none of the Ru–Ru pairs at 3.94 Å, all at 5.15 Å and all at 5.74 Å", "energy_meV_per_magnetic_atom": -12.1}, {"order": "spins opposed in none of the Ru–Ru pairs at 3.94 Å, all at 5.15 Å and none at 5.74 Å", "energy_meV_per_magnetic_atom": -10.3}, {"order": "parallel spins", "energy_meV_per_magnetic_atom": 0}]}, "structure": {"cell": {"a": 9.583, "b": 3.873, "c": 5.748, "beta": 108.5}, "sites": [["Li", "2a", 0, 0, 0], ["Li", "4i", 0.2907, 0, 0.1579], ["Li", "4i", 0.3083, 0, 0.6385], ["Ru", "2c", 0, 0, 0.5], ["O", "2d", 0, 0.5, 0.5], ["O", "4i", 0.1456, 0, 0.3263], ["O", "4i", 0.1549, 0, 0.8182]], "relaxed_in": "r²SCAN", "starting_structure": "a calculated one from the Alexandria database"}, "ground_state": {"method": "r²SCAN", "program": "dft", "energy_above_hull_meV_per_atom": 5}, "notes_on_the_results": {"notes": ["By their coarse meshes of k-points, the list's energies can be several meV off.", "Spins are opposed in all of the Ru–Ru pairs at 3.87 Å and in half at 5.17 Å. The spins form alternating (1 1 −1) layers, 3.2 Å apart. The pairs that O bridges at over 140° are Ru–O–Ru at 3.87 Å (180°), all opposed.", "This is the lowest state found from seven collinear starts. The list's distances and energies, per Ru, are from rougher runs with fewer k-points, on the structure relaxed from parallel spins. With the two compared states relaxed and with the full k-points, this state lies 115 meV per Ru below parallel spins. The list leaves out further states, from −9.1 up.", "Without a U, the gap in r²SCAN of a compound with moments on an open d shell can be several times too narrow.", "The ground state leaves out spin–orbit coupling, which is strong on Ru, and can change or remove the moments, and with them the order and any gap."]}}